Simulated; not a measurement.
{"formula": "Ti3N2", "space_group": "R-3m", "property": "surface energy and work function", "of": {"face": "(0 1 -1 2)", "termination": "Ti, with N at 0.57 Å, Ti at 1.12 Å and N at 1.67 Å beneath it as cut"}, "method": {"name": "r²SCAN on a slab", "program": "dft", "known_error": "In our r²SCAN tests, work functions were 0.2 eV too low on average and up to 0.7 (37 faces of 16 crystals), and five elements' mean surface energies within 21% of measurement; compounds' are untested."}, "notes": ["The surface stress is rough: in our test on one face of a metal, it went from 0.8 to 1.9 N/m with the mesh and the thickness.", "The cut breaks 54.3 Ti–Ti (2.94 to 3.00 Å) and 18.1 Ti–N (2.08 to 2.13 Å) bonds per nm², for the two new faces together.", "The slab is bare and stoichiometric. A learned potential (PET-OMat) chose its cut and starting positions, from which r²SCAN relaxed it. A reconstruction may have been missed, and no other thickness was tried."], "structure": {"cell": {"a": 2.997, "c": 21.503}, "sites": [["Ti", "3a", 0, 0, 0], ["Ti", "6c", 0, 0, 0.2221], ["N", "6c", 0, 0, 0.391]], "relaxed_in": "r²SCAN", "starting_structure": "a guess, made by putting other elements into another crystal's structure, and relaxing or resizing it with learned potentials", "slab": {"atoms": 30, "thickness_A": 15.1, "surface_cell": {"a": 3.0, "b": 7.37, "gamma": 90.0}}}, "values": {"surface_energy_J_per_m2": 2.48, "work_function_eV": 3.33, "tensile_surface_stress_averaged_over_directions_N_per_m": 1.3, "outer_atoms_move_out_from_slab_middle_A": {"Ti": -0.19}}, "ground_state": {"method": "r²SCAN", "program": "dft", "energy_above_hull_meV_per_atom": 10, "magnetic_order": "none"}, "run_times": {"this_property": ["The learned potential PET-OMat, first guess at the structure, which DFT may not use (5 atoms): 11 s on 4 vCPUs (AMD EPYC).", "The learned potential PET-OMat, screening and relaxations of candidate slabs, 3 runs (at most 112 atoms): from 25 s (1 face) to 2.4 min (14 faces) on 16 vCPUs (AMD EPYC), summing to 3.6 min.", "r²SCAN relaxation in a fixed cell, 3 runs (cell with vacuum): from 7 s (10 atoms, 169 k-points, 4 steps) to 61 s (30 atoms, 65 k-points, 6 steps) on 16 vCPUs (AMD EPYC), summing to 2.0 min.", "r²SCAN single point, 2 runs (30 atoms, cell with vacuum): 38 s (152 k-points) and 51 s (133 k-points) on 16 vCPUs (AMD EPYC).", "r²SCAN single point, 4 runs: from 14 s (10 atoms, 361 k-points, cell with vacuum) to 63 s (5 atoms, 3,990 k-points) on 4 vCPUs (AMD EPYC), summing to 2.9 min.", "Together these used 2.1 vCPU-hours.", "These runs were for 3 cuts of its faces together."]}}